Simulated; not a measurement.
{"formula": "K2Al2O(PO4)2", "space_group": "P-1", "property": "electric field gradients and quadrupole couplings", "method": {"name": "r²SCAN", "program": "dft", "known_error": "In our tests on 74 crystals, 83 quadrupole couplings of various elements lay typically 10% from the measured ones, and within 25% four times in five, though small ones can be far off."}, "notes": ["The gradients are for atoms at rest. Vzz is the tensor's principal value of largest size. A coupling is the size of eQVzz/h, for the isotope's tabulated quadrupole moment Q (Stone, IAEA, INDC(NDS)-0833, 2021). A site's number counts its element's sites in the structure's order.", "The remaining notes are on the crystal's structure and ground state.", "The gap in r²SCAN is typically 20 to 30% too narrow, by our tests."], "caution": "Some of these results are doubtful; see the notes after them.", "structure": {"cell": {"a": 4.827, "b": 7.175, "c": 7.315, "alpha": 99, "beta": 105.49, "gamma": 109.92}, "sites": [["K", "2i", 0.1816, 0.8234, 0.6424], ["Al", "2i", 0.1672, 0.2398, 0.9764], ["P", "2i", 0.3702, 0.6645, 0.2441], ["O", "1a", 0, 0, 0], ["O", "2i", 0.0603, 0.6967, 0.2158], ["O", "2i", 0.28, 0.4285, 0.1994], ["O", "2i", 0.401, 0.2188, 0.5533], ["O", "2i", 0.4924, 0.7405, 0.0807]], "relaxed_in": "r²SCAN", "starting_structure": "a calculated one from the Open Quantum Materials Database"}, "values": {"sites": {"K": {"Vzz_1e21_V_per_m2": -1.94, "asymmetry": 0.94, "isotope": "39K", "quadrupole_coupling_size_MHz": 2.82, "highest_NQR_line_MHz": 1.61}, "Al": {"Vzz_1e21_V_per_m2": -2.43, "asymmetry": 0.15, "Vzz_axis": "towards a neighbouring O", "isotope": "27Al", "quadrupole_coupling_size_MHz": 8.63, "highest_NQR_line_MHz": 2.58}, "P": {"Vzz_1e21_V_per_m2": -4.36, "asymmetry": 0.21}, "O1": {"Vzz_1e21_V_per_m2": 4.15, "asymmetry": 0.13, "isotope": "17O", "quadrupole_coupling_size_MHz": 2.57, "highest_NQR_line_MHz": 0.768}, "O2": {"Vzz_1e21_V_per_m2": 9.48, "asymmetry": 0.32, "isotope": "17O", "quadrupole_coupling_size_MHz": 5.87, "highest_NQR_line_MHz": 1.73}, "O3": {"Vzz_1e21_V_per_m2": 9.77, "asymmetry": 0.17, "isotope": "17O", "quadrupole_coupling_size_MHz": 6.04, "highest_NQR_line_MHz": 1.8}, "O4": {"Vzz_1e21_V_per_m2": 7.71, "asymmetry": 0.11, "isotope": "17O", "quadrupole_coupling_size_MHz": 4.78, "highest_NQR_line_MHz": 1.43}, "O5": {"Vzz_1e21_V_per_m2": 9.45, "asymmetry": 0.26, "isotope": "17O", "quadrupole_coupling_size_MHz": 5.85, "highest_NQR_line_MHz": 1.73}}}, "ground_state": {"method": "r²SCAN", "program": "dft", "energy_above_hull_meV_per_atom": 18, "magnetic_order": "none"}, "notes_on_the_results": {"notes": ["By Löwdin's projections, Al's p orbital along the axis of Vzz holds 0.39 electrons, and the two across it 0.40 each on average. These counts move charge from anions to cations, so they compare only between sites with like neighbours, and to about 0.03 electron. In our tests an imbalance of under 0.2 electron followed the gradient poorly.", "Where the asymmetry is near 1, Vzz's sign and axis say little."]}, "run_times": {"this_property": ["r²SCAN single point with electric field gradients (15 atoms, 216 k-points): 8 s on 16 vCPUs (Intel Xeon).", "r²SCAN single point (15 atoms, 216 k-points): 17 s on 16 vCPUs (Intel Xeon).", "Together these used 6.7 vCPU-minutes."]}}